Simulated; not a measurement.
{"formula": "BaCuF5", "space_group": "Immm", "property": "effective masses", "method": {"name": "r²SCAN without spin–orbit coupling or phonons, as the bare bands' conductivity masses, averaged over each edge's carriers at 300 K", "program": "The DFT code and BoltzTraP2 26.3.1"}, "notes": ["A carrier's mass is the harmonic mean over directions.", "The distance to the next band is the least at one k-point, among the states within 0.1 eV of the edge.", "Values are capped at 50 mₑ. A heavier mass is only rough, and the interpolation's noise can make it far too light.", "Coordinates of k are in the reciprocal axes of the conventional cell."], "caution": "Some of these results are doubtful; see the notes after them.", "values": {"electron_mass_mₑ": 4.9, "electron_masses_by_direction_mₑ": {"along b": 2.2, "along c": 6.4, "along a": "over 50"}, "electron_density_of_states_mass_mₑ": 14, "effective_density_of_conduction_states_at_300_K_per_cm3": 1.3e+21, "conduction_bottom_at": "zone-boundary point k = (0, 0.5, 0.5)", "distance_to_the_next_conduction_band_eV": "over 5", "hole_mass_mₑ": 2.2, "hole_masses_by_direction_mₑ": {"along a": 0.73, "along b": "over 50", "along c": "over 50"}, "hole_density_of_states_mass_mₑ": 13, "effective_density_of_valence_states_at_300_K_per_cm3": 1.1e+21, "valence_top_at": "zone-boundary point k = (0.5, 0.5, 0)", "distance_to_the_next_valence_band_eV": 1.12}, "structure": {"cell": {"a": 4.66, "b": 5.325, "c": 7.737}, "sites": [["Ba", "2a", 0, 0, 0], ["Cu", "2c", 0.5, 0.5, 0], ["F", "2d", 0.5, 0, 0.5], ["F", "8l", 0, 0.2389, 0.3419]], "relaxed_in": "r²SCAN", "starting_structure": "a calculated one from the Alexandria database"}, "ground_state": {"method": "r²SCAN", "program": "dft", "energy_above_hull_meV_per_atom": 73, "magnetic_order": "none"}, "notes_on_the_results": {"notes": ["The conduction band comes within 0.02 eV of its bottom at the zone-boundary point k = (0.5, 0.5, 0.5) too.", "Electrons, whose edge lies at the zone-boundary point k = (0, 0.5, 0.5): 2.22 mₑ along b, 6.44 along c and 3600 along a, with a harmonic mean of 4.95. Their band comes within 0.02 eV of that edge at the zone-boundary point k = (0.5, 0.5, 0.5), where the gap counts as direct. Their density-of-states mass, with all bands and valleys, is 14.1 mₑ. At the edge's own wavevector, the next band lies 7.62 eV higher. Among the states within 0.1 eV of the edge, that vertical distance falls to about 7.26 eV.", "The valence band comes within 0.02 eV of its top at the zone-boundary point k = (0.5, 0.5, 0.5) too.", "Holes, whose edge lies at the zone-boundary point k = (0.5, 0.5, 0): 0.73 mₑ along a, 59 along b and 300 along c, with a harmonic mean of 2.16. Their band comes within 0.02 eV of that edge at the zone-boundary point k = (0.5, 0.5, 0.5), where the gap counts as direct. Their density-of-states mass, with all bands and valleys, is 12.6 mₑ. At the edge's own wavevector, the next band lies 1.37 eV lower. Among the states within 0.1 eV of the edge, that vertical distance falls to about 1.12 eV.", "The gap of these bands, 0.39 eV, is well under HSE06's with spin–orbit coupling, 2.47, but HSE06 can overstate the gaps of such compounds, so either may be the nearer.", "The remaining notes are on the crystal's structure and ground state.", "Another structure of this formula, one built by analogy with a form of CuMgF₅, in space group P-1, lies 49 meV per atom below the crystal.", "In r²SCAN, a gap as narrow as this crystal's is often half the real one, or less."], "on_the_method": {"known_error": "We have no test on bands as narrow as its electrons', whose masses depend strongly on the functional, and whose real carriers often hop as small polarons."}}, "run_times": {"this_property": ["r²SCAN single point with band energies, 4 runs (7 atoms, 240 k-points): from 7 s (bands at 1 k-point) to 28 s (bands at 292 k-points) on 4 vCPUs (AMD EPYC), summing to 69 s.", "r²SCAN single point with band energies, 2 runs (7 atoms, 240 k-points, bands at 320 k-points): 9 s each on 16 vCPUs (AMD EPYC).", "BoltzTraP2, band interpolation and Boltzmann transport (7 atoms, 2 bands, 618 irreducible k-points): 8 s on 4 vCPUs (AMD EPYC).", "Together these used 9.9 vCPU-minutes."]}}